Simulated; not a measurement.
{"property": "capture of carriers at a defect's level", "host": "α-quartz SiO₂", "formula": "SiO2", "space_group": "P3_221", "defect": "C on a site of O next to F on a site of O", "symbol": "C_O–F_O", "level": "(+2/+1)", "method": "Every value is calculated by DFT, and not measured, in our plane-wave PAW DFT code. Each is under its method's name: the screened hybrid HSE06; DD-r²SCAN, which is r²SCAN with a share of 1/ε∞ = 0.417 of unscreened exact exchange; the middle-range hybrid HISS; or plain r²SCAN, whose gap is too narrow. The cell has 144 sites, on r²SCAN's lattice, with one mean-value k-point and smooth cutoffs centred on 510 eV (HSE06 and HISS) and 570 eV (DD-r²SCAN and r²SCAN). Each charge's start came from a search of many sites, shapes and spins in r²SCAN and HSE06, on an earlier build. HSE06 relaxed those starts. To find two states that a downhill path joins, one charge's structure is then given the other charge and relaxed. Each method relaxed both states at those spins, and followed each along the line through the minima, with closed shells kept unpolarised. Lower electronic states were searched for at both minima's structures, and not at the other points. The points take a looser SCF tolerance than the default, which moved a test's energy by under 0.2 meV. Where the carrier leaves its orbital on the defect, the difference of the two curves is extended as a straight line. Levels have Kumagai and Oba's correction (Phys. Rev. B 89, 195205), and count from that method's own band edges. The ions beyond the cell are added, as a second vibration that a point charge displaces, to the relaxation energies, Huang–Rhys factors, light, barriers and cross-sections. Cross-sections follow Alkauskas, Yan and Van de Walle (Phys. Rev. B 90, 075202), on each method's anharmonic curves. All take HSE06's electron–phonon coupling with the bands within 26 meV of the edge, uncorrected for the cell's charge, and a point charge's Sommerfeld factor at HSE06's harmonic mean mass. That analysis is by our own code. There is no spin–orbit coupling, dispersion term, vibrational entropy or narrowing of the gap by vibrations.", "lab_check": {"result": "This kind missed most of the marks that were set before it was compared with measurements. Only its levels passed. The figures are HSE06's, mostly for Si, Ge and GaN, and no gate oxide or silicon nitride was checked.", "levels": "Passed in HSE06 and DD-r²SCAN, and missed in the other two. 55 of 57 were found, and missed by 0.13 eV on average (10% of the gap), and by up to 0.67. DD-r²SCAN's missed by 0.13, HISS's by 0.18 and r²SCAN's by 0.28. Differences within a host missed by 0.14 eV, which is 90% of their mean size, though those over 0.2 eV had the right sign in 93% of pairs. The only three in oxides (Ga₂O₃ and ZnO) were all about 0.4 eV too shallow (34 to 71% of their depth). HSE06's gaps of GaN and AlN are 8% too narrow, and the other hybrids' 5 to 16% too wide. Oxides' gaps may be further off.", "relaxation_energies": "Missed. 20 were too large by 0.17 eV on average (53% of the measured mean), as an offset and not a factor, and the other hybrids' were larger still. In GaN about 0.07 eV of that comes from how the measured ones are defined. Changes within a host were good to 28%, and those over 0.1 eV had the right sign in 96% of pairs. Ten phonon energies were 37% too low, largely as they leave out the ions beyond the cell.", "light": "Missed. All 16 energies were too low, by 0.45 eV on average (17%; DD-r²SCAN's missed by 12% and HISS's by 11%) and by up to 1.3 in ZnO, though changes over 0.2 eV within a host all had the right sign. Ten widths in GaN were within 11% on average, but their order was unreliable.", "cross_sections": "Missed badly. 30 of 44 got a value. The 16 that release under three times their relaxation energy were off by a median factor of 10, and by up to 10⁵. The other 14 were off by a median factor of about 6,000, and by up to 10¹⁰ or more, nearly all too low, as were all 7 at attractive centres.", "barriers": "Missed. The cross-sections' own had a value for only 11, which missed by 0.02 eV on average, or as much as their size. Of the 16 classical barriers on the curves, 8 were under 0.1 eV, and the rest were 0.12 to 2.3 eV. So a high barrier or a small cross-section here doesn't show that the real capture is slow."}, "known_error": "A random sample, of 69 levels of 25 defects, was repeated in HSE06 in a cell about twice as large, at one k-point. In gaps over 2 eV the levels moved by 0.3% of the gap on average, the relaxation energies by 1.5% of their mean and the barriers by 5% of theirs. In narrower gaps those were 1.3%, 7% and 27%, the last mostly in a few cases. Cross-sections typically moved under twofold, but at worst by over 10⁵ (in Ge). By the later, fuller set of those repeats, about one in nine distances between the minima, and one in seven Huang–Rhys factors, moved by 10% or more. Searching 26 crossings in all coordinates changed their barriers by about 20% of their mean, and lowered 5 by over 0.1 eV. In a small cell, VASP's HSE06 repeated 172 sums of the two relaxation energies to 0.3% of their mean in the wider gaps, and to 0.5% in the narrower. In one more it ended in another electronic state, and was 55% higher. A barrier that rests on an extended curve is rough. Searching 61 defects again, with three times the random moves, found a lower state at 7 of their 183 stable charges (4%).", "definitions": "Q is the mass-weighted distance along the straight line from the higher charge's minimum (x = 0) to the lower's (x = 1). A charge's relaxation energy is its energy at the other's structure above its own minimum. Its phonon energy is from the cell's curvature along Q about that minimum, and its Huang–Rhys factor counts the phonons in its relaxation. A barrier on the curves is the least classical energy at which the two states meet, with the carrier at its band's edge. Tunnelling or a crossing off the line can make a real activation energy far lower, and a repulsive centre's field adds to it. Marcus's is (released − λ)²/4λ, for the mean relaxation energy λ, where the two are within twofold. A capture is inverted if it releases more than the final charge's relaxation energy. Light's energies are vertical ones, between the level and that band's edge. They're given where they lie in the gap and both charges keep the carrier on the defect, and don't show that it glows. A width is at half height, for a Gaussian. It takes one vibration along the line for all those in the cell, and so is narrower than they would give wherever soft and stiff ones both take part. A cross-section is for direct capture by many phonons alone, into one final structure, and is the coefficient over √(3kT/m), with the density-of-states mass. It leaves out capture through excited or hydrogen-like states, other vibrations, Auger capture and light, so a real one can be far larger. The carrier is taken to be in its band, though many oxides trap holes by themselves. A host's atom between the sites, with an empty site beside it, has sometimes just swung aside by about 1 Å, with its bonds whole. A small v is a vacancy.", "notes_with_values_in_HSE06_unless_they_name_another_method": ["Some of these results are doubtful; see the notes after them."], "band_gap_eV": {"HSE06": 7.82, "DD-r²SCAN": 10.58, "HISS": 8.97, "r²SCAN": 6.61}, "level_above_valence_band_eV": {"HSE06": 2.76, "DD-r²SCAN": 4.35, "HISS": 3.41, "r²SCAN": 1.82}, "distance_between_the_minima_u½Å": {"HSE06": 8.17, "DD-r²SCAN": 9.14, "HISS": 8.89, "r²SCAN": 7.95}, "longest_move_of_an_atom_Å": {"HSE06": 1.03, "DD-r²SCAN": 1.09, "HISS": 1.07, "r²SCAN": 1.03}, "part_of_each_relaxation_energy_from_ions_beyond_the_cell_eV": 0.33, "states": [{"charge": 2, "net_spin_μB": 1, "structure_in_HSE06": "One Si lies between the sites, with 3 O at 1.58 to 1.82 Å and 1 C at 1.83 Å. One Si lies between the sites, with 3 O at 1.57 to 1.89 Å and 1 C at 1.88 Å. One F lies on a 2-fold site of O, with 1 Si at 1.59 Å. One C lies 0.82 Å from a 2-fold site of O, with 1 O at 1.39 Å and 2 Si at 1.83 to 1.88 Å. A 4-fold site of Si is empty, 2.76 Å from the Si, 1.25 Å from the Si and 4.03 Å from the F. A 4-fold site of Si is empty, 1.42 Å from the Si, 3.18 Å from the Si and 1.66 Å from the F. The two empty sites are 3.06 Å apart.", "relaxation_energy_eV": {"HSE06": 2.33, "DD-r²SCAN": 2.31, "HISS": 2.42, "r²SCAN": 2.08}, "phonon_energy_meV": {"HSE06": 47, "DD-r²SCAN": 47, "HISS": 48, "r²SCAN": 47}, "Huang_Rhys_factor": {"HSE06": 45.0, "DD-r²SCAN": 45.0, "HISS": 46.0, "r²SCAN": 40.0}}, {"charge": 1, "net_spin_μB": 0, "structure_in_HSE06": "One Si lies between the sites, with 3 O at 1.59 to 1.84 Å and 1 C at 1.80 Å. One F lies on a 2-fold site of O, with 1 Si at 1.58 Å. One C lies 0.73 Å from a 2-fold site of O, with 2 Si at 1.76 to 1.80 Å and 1 O at 2.03 Å. A 4-fold site of Si is empty, 1.44 Å from the Si, 1.61 Å from the F and 2.08 Å from the C.", "relaxation_energy_eV": {"HSE06": 2.29, "DD-r²SCAN": 2.58, "HISS": 2.44, "r²SCAN": 2.36}, "phonon_energy_meV": {"HSE06": 37, "DD-r²SCAN": 37, "HISS": 37, "r²SCAN": 38}, "Huang_Rhys_factor": {"HSE06": 55.0, "DD-r²SCAN": 63.0, "HISS": 59.0, "r²SCAN": 56.0}}], "electron_capture": {"reaction": "C_O–F_O(+2) + e⁻ → C_O–F_O(+1)", "centre": "attractive", "energy_released_eV": {"HSE06": 5.06, "DD-r²SCAN": 6.23, "HISS": 5.57, "r²SCAN": 4.78}, "barrier_on_the_curves_eV": {"HSE06": "over 2.5", "DD-r²SCAN": "over 2.5", "HISS": "over 2.5", "r²SCAN": "over 2.5"}, "Marcus's_barrier_eV": {"HSE06": 0.82, "DD-r²SCAN": 1.46, "HISS": 1.01, "r²SCAN": 0.74}, "emitted_light_eV": {"HSE06": 2.77, "DD-r²SCAN": 3.65, "HISS": 3.12, "r²SCAN": 2.42}, "its_width_at_0_K_eV": {"HSE06": 0.57, "DD-r²SCAN": 0.57, "HISS": 0.57, "r²SCAN": 0.57}, "absorbed_light_that_frees_the_carrier_eV": {"HSE06": 7.39, "DD-r²SCAN": 8.55, "HISS": 7.99}, "doubts_on_the_cross_section": "An attractive centre often captures much faster through its hydrogen-like states.", "direct_multiphonon_cross_section_at_300_K_cm²": {"HSE06": "under 1e-24", "DD-r²SCAN": "under 1e-24", "HISS": "under 1e-24", "r²SCAN": 7.5e-23}, "in_HSE06": {"coupling_eV_per_u½Å": 0.021, "coupling_taken_at": "C_O–F_O(+1)", "Sommerfeld_factor_at_300_K": 51.0}}, "hole_capture": {"reaction": "C_O–F_O(+1) + h⁺ → C_O–F_O(+2)", "centre": "repulsive", "energy_released_eV": {"HSE06": 2.76, "DD-r²SCAN": 4.35, "HISS": 3.41, "r²SCAN": 1.82}, "barrier_on_the_curves_eV": {"DD-r²SCAN": "not found, as the level stops moving", "r²SCAN": 0.04}, "Marcus's_barrier_eV": {"HSE06": 0.02, "DD-r²SCAN": 0.37, "HISS": 0.1, "r²SCAN": 0.02}, "emitted_light_eV": {"HSE06": 0.43, "DD-r²SCAN": 2.04, "HISS": 0.98}, "its_width_at_0_K_eV": {"DD-r²SCAN": 0.49, "HISS": 0.49}, "absorbed_light_that_frees_the_carrier_eV": {"HSE06": 5.05, "DD-r²SCAN": 6.93, "HISS": 5.85, "r²SCAN": 4.19}, "doubts_on_the_cross_section": "In HSE06 and HISS the curves cross close to the minimum at which the coupling was taken, where a coupling that is linear in the move vanishes, so the cross-section may be off tenfold or more, mostly by being too small. A point charge overstates the repulsion of so heavy or weakly screened a carrier.", "direct_multiphonon_cross_section_at_300_K_cm²": {"HSE06": "under 1e-24", "HISS": "under 1e-24"}, "in_HSE06": {"coupling_eV_per_u½Å": 0.0043, "coupling_taken_at": "C_O–F_O(+1)", "Sommerfeld_factor_at_300_K": 4.2e-10}}, "agreement_between_methods": {"the_level_lies": {"in the gap's lower half": "HSE06, DD-r²SCAN, HISS and r²SCAN"}, "the_lower_barrier_on_the_curves_is": {"the hole's": "HSE06, HISS and r²SCAN"}, "the_electron's_capture_is": {"inverted": "HSE06, DD-r²SCAN, HISS and r²SCAN"}, "the_hole's_capture_is": {"inverted": "HSE06, DD-r²SCAN and HISS", "not inverted": "r²SCAN"}, "range_of_λ_among_the_hybrids_as_percent_of_its_mean": 6}, "atoms_in_HSE06": {"orbital_that_takes_the_carrier": "By Löwdin's projections at x = 0.44 and one k-point, which can make like atoms differ, it has 74% on C1 (mostly p) and 10% on O1 (mostly p), and 0% on the half of the atoms that is furthest from the defect.", "bonds_and_near_distances_that_change_most_Å_from_+2_to_+1": ["Si2–O7 1.888 → 3.370", "O1–Si2 2.580 → 1.688", "O1–C1 1.392 → 2.028", "Si5–O7 1.796 → 1.617", "Si4–O7 1.768 → 1.614", "Si2–C1 1.876 → 1.758"], "columns": "atom | place at x = 0, in Å from the defect's middle | move to x = 1, in Å | moments at x = 0 and 1, in μB | Bader charges likewise", "nearest_atoms": ["Si1 | 0.68 -1.47 0.21 | -0.05 -0.10 0.02 | 0.08 0.00 | 3.23 3.21", "F1 | -1.37 -0.61 -1.90 | -0.01 -0.09 0.02 | 0.00 0.00 | -0.88 -0.87", "C1 | 0.34 0.16 0.98 | -0.43 -0.33 0.14 | 0.60 0.00 | -0.86 -1.57", "Si2 | 0.02 1.88 0.32 | 0.60 -0.44 0.71 | 0.05 0.00 | 3.17 3.25", "O1 | 1.16 0.39 2.09 | 0.38 0.14 0.03 | 0.17 0.00 | -1.35 -1.51", "O2 | -0.44 2.74 1.56 | 0.29 -0.10 0.16 | 0.00 0.00 | -1.67 -1.68", "O3 | 1.42 -1.43 -1.18 | -0.02 -0.02 0.03 | 0.02 0.00 | -1.67 -1.68", "O4 | -0.50 -2.52 0.24 | 0.02 -0.19 -0.09 | 0.01 0.00 | -1.66 -1.66", "Si3 | -2.79 -0.91 -2.55 | -0.01 0.02 0.01 | 0.00 0.00 | 3.36 3.36", "O5 | 1.46 2.09 -0.33 | 0.11 -0.19 0.17 | 0.02 0.00 | -1.66 -1.67", "O6 | 1.95 -1.92 1.44 | -0.01 -0.03 0.01 | 0.00 0.00 | -1.70 -1.70", "O7 | -1.02 2.73 -1.00 | -0.23 0.28 -0.28 | 0.00 0.00 | -1.68 -1.68", "Si4 | -2.68 3.17 -0.56 | -0.05 0.07 -0.10 | 0.00 0.00 | 3.33 3.35", "Si5 | -0.24 3.40 -2.48 | -0.07 0.06 -0.04 | 0.00 0.00 | 3.33 3.35"]}, "curves_in_HSE06": {"columns": "x | Q in u½Å | the cell's energy in eV above its own minimum, of C_O–F_O(+2) | of C_O–F_O(+1). Brackets mark a point that the curve leaves out, as one charge's electrons are changing their state there or before it, and a dash one that wasn't obtained.", "points": ["-0.30 | -2.45 | 2.679 | 5.998", "-0.24 | -1.97 | 1.462 | 4.545", "-0.17 | -1.42 | 0.641 | 3.431", "-0.12 | -0.95 | 0.251 | 2.775", "0.00 | 0.00 | 0.000 | 1.957", "0.11 | 0.91 | 0.143 | 1.540", "0.22 | 1.81 | 0.463 | 1.302", "0.33 | 2.72 | 0.840 | 1.140", "0.44 | 3.63 | 1.191 | 0.988", "0.56 | 4.54 | 1.467 | 0.804", "0.67 | 5.45 | 1.650 | 0.576", "0.78 | 6.35 | 1.757 | 0.324", "0.89 | 7.26 | 1.843 | 0.101", "1.00 | 8.17 | 1.995 | 0.000", "1.14 | 9.30 | 2.480 | 0.250", "1.21 | 9.86 | 2.945 | 0.634", "1.29 | 10.55 | 3.821 | 1.445", "1.37 | 11.18 | 5.058 | 2.656"]}, "host_crystal": {"primitive_cell_Å": ["4.9192 0.0000 0.0000", "-2.4596 4.2602 0.0000", "0.0000 0.0000 5.4160"], "supercell_matrix": [[-2, 1, 0], [-2, -3, 0], [2, 1, 2]], "nearest_image_Å": 13, "means_over_directions_in_r²SCAN": {"optical_permittivity": 2.4, "static_permittivity": 4.5, "mean_longitudinal_optical_phonon_meV": 124}, "masses_of_one_band_and_valley_in_HSE06": {"electron": {"density_of_states": 0.49, "harmonic_mean": 0.49}, "hole": {"density_of_states": 4.2, "harmonic_mean": 3.0}}}, "notes_on_the_results": {"notes_with_values_in_HSE06_unless_they_name_another_method": ["C_O–F_O(+2) is never the lowest charge if another defect of the same atoms counts at +1 (a negative U), by at least 0.14 eV: +3 and +1 are equal at 1.08 eV from the valence band's edge.", "This C_O–F_O(+1) lies 1.82 eV above the lowest that was found at that charge, which is no longer the defect as it's named. The level between the two charges' lowest states is at 0.94 eV from the valence band's edge.", "At its own structure C_O–F_O(+1) has a lower electronic state than the one whose values are given: by 0.23 eV in DD-r²SCAN (net spin 0 μB), 0.12 eV in HISS (net spin 0 μB) and 0.10 eV in r²SCAN (net spin 0 μB).", "In the search for starts this pair at +2 lay above its separated parts at every Fermi level, so there it isn't bound, and would last only while they can't move.", "In HSE06, HISS and r²SCAN the bound on the electron's barrier holds only on this straight line. Two parabolas with the mean relaxation energy would cross at under half that height, so a bent path may be far lower.", "In HSE06, DD-r²SCAN, HISS and r²SCAN an atom moves by over 0.6 Å, so one straight vibration describes the change only roughly.", "In DD-r²SCAN the level stops moving along the line before it reaches the valence band. An excited state, which an extended curve may follow, or other motions could still take it there, so this doesn't show that holes are captured slowly.", "A level that involves a strongly relaxed state can depend on the cell. "]}, "run_times": ["HSE06 relaxation and search for lower electronic states in our DFT code, 4 runs (144 atoms): 19 to 38 s each on one H100.", "HSE06 in our DFT code: both charges' relaxations, the points of both curves, and the searches for lower electronic states (144 atoms): 169 s on one H100.", "HSE06 relaxation of the perfect supercell, and band edges in the primitive cell, in our DFT code (144 atoms): 15 s on one H200.", "HSE06 electron–phonon couplings with the band edges in our DFT code (144 atoms): 113 s on one H100.", "DD-r²SCAN in our DFT code: both charges' relaxations, the points of both curves, and the searches for lower electronic states (144 atoms): 452 s on one H100.", "DD-r²SCAN relaxation of the perfect supercell, and band edges in the primitive cell, in our DFT code (144 atoms): 16 s on one H200.", "HISS in our DFT code: both charges' relaxations, the points of both curves, and the searches for lower electronic states (144 atoms): 338 s on one H100.", "HISS relaxation of the perfect supercell, and band edges in the primitive cell, in our DFT code (144 atoms): 24 s on one H200.", "r²SCAN in our DFT code: both charges' relaxations, the points of both curves, and the searches for lower electronic states (144 atoms): 1,601 s on 32 vCPUs (AMD EPYC 9755).", "r²SCAN relaxation of the perfect supercell, and band edges in the primitive cell, in our DFT code (144 atoms): 10 s on 32 vCPUs (AMD EPYC)."]}